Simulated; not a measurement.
{"formula": "CaMoF5", "space_group": "P2_1/c", "property": "refractive index and optical absorption", "method": {"name": "r²SCAN+U by independent particles, moved to HSE06's gap, without excitons, local fields, phonons or spin–orbit coupling", "program": "dft", "known_error": "We have no test on magnets, and in our tests on 54 other crystals with direct gaps over 1.2 eV, it missed the refractive index measured below the gap by 3% on average."}, "notes": ["In a magnet one shift for all transitions is crude, and those within an ion's own shell, which colour many such crystals, are missing.", "The onsets share the error of HSE06's gap. In our one test on a magnet of a 4d or 5d metal HSE06's gap was about 2 eV wider than the measured one, and in 44 magnetic insulators of 3d metals it missed by 0.7 eV on average.", "The remaining notes are on the crystal's structure and ground state.", "The gap in r²SCAN+U may be too narrow, but a U on Mo or W can also open a gap in a crystal that is really a metal.", "r²SCAN+U can choose the wrong magnetic order, or give one to a crystal that really has none."], "caution": "Some of these results are doubtful; see the notes after them.", "values": {"refractive_index_at_long_wavelengths": 1.52, "electronic_permittivity": 2.32, "refractive_index_at_589_nm": 1.54, "refractive_index_at_589_nm_by_polarisation": {"at 6° from c": 1.53, "nearly perpendicular to the bc plane": 1.54, "along b": 1.55}, "birefringence_at_long_wavelengths": 0.02, "birefringence_at_589_nm": 0.019, "abbe_number": 56, "onset_of_direct_absorption_at_1_per_μm_eV": 4.56, "onset_above_band_gap_eV": 0.51, "onset_of_direct_absorption_at_10_per_μm_eV": 7.97, "direct_absorption_at_589_nm_per_μm": 0, "efficiency_of_an_ideal_solar_cell_0.5_μm_thick_by_direct_absorption_percent": 0.0}, "structure": {"cell": {"a": 5.531, "b": 10.665, "c": 7.755, "beta": 109.42}, "sites": [["Ca", "4e", 0.0313, 0.0172, 0.2538], ["Mo", "4e", 0.3914, 0.2452, 0.6015], ["F", "4e", 0.0907, 0.1167, 0.5547], ["F", "4e", 0.1436, 0.1058, -0.0009], ["F", "4e", 0.3019, 0.6413, 0.3561], ["F", "4e", 0.3636, 0.1803, 0.343], ["F", "4e", 0.3776, 0.5974, 0.7959]], "relaxed_in": "r²SCAN+U (U = 2.7 eV on Mo)", "starting_structure": "a calculated one from the Alexandria database"}, "ground_state": {"method": "r²SCAN+U", "program": "dft", "energy_above_hull_meV_per_atom": 37, "magnetic_order": "ferromagnetic", "kind_of_order_is_decided_in_this_method": false}, "notes_on_the_results": {"notes": ["Every transition is moved up by 0.02 eV, which makes the least direct gap 4.04 eV, as in HSE06. That is also its band gap.", "The transition across r²SCAN+U's least direct gap, at Γ, is forbidden or nearly so: its Kane energy 2|p|²/m is under 0.01 eV. No transition at that point up to 3.0 eV higher has a mean Kane energy of 1 eV.", "Direct absorption that is under 1 per μm, but can still matter in a thick piece, begins at the least direct gap of 4.04 eV.", "Some polarisation reaches 1 per μm at 4.48 eV, but from 6.24 to 6.79 eV none does, and only at 7.00 eV do they all. The first polarisation lies along c and the last at 9° from c, 9° apart. In between, the strongest absorption falls back to 0.42 per μm, at 6.35 eV.", "Up to 11 eV, the mean ε₂, smoothed by 0.1 eV, has peaks of 0.14 at 4.8 eV and 2.9 at 10.1 eV.", "A weaker band lies below the main absorption, and the onset at 1 per μm may be either's.", "The remaining notes are on the crystal's structure and ground state.", "Another structure of this formula, one from the Materials Project in space group C2/c, lies 5 meV per atom below the crystal.", "The magnetic order is undecided, since the lowest states are too close to rank with confidence.", "The gap depends on the order: in r²SCAN+U and on the same k-points, another state, with opposed spins and no net moment, has a gap that is 0.09 eV wider."]}, "run_times": {"this_property": ["HSE06 single point with band energies (28 atoms, 12 k-points, bands at 6 k-points, spin-polarised): 64 s on 16 vCPUs (AMD EPYC).", "PBEsol+U single point (28 atoms, 6 k-points, spin-polarised): 14 s on 4 vCPUs (AMD EPYC).", "HSE06 single point (28 atoms, 12 k-points, spin-polarised): 32 s on 16 vCPUs (AMD EPYC).", "r²SCAN+U single point with independent-particle optics (28 atoms, 96 k-points, 254 bands, k·p interpolation between the k-points, spin-polarised): 2.1 min on 16 vCPUs (AMD EPYC).", "r²SCAN+U single point with independent-particle optics (28 atoms, 96 k-points, 1 k-point for the optics, 91 empty bands, spin-polarised): 1.7 min on 16 vCPUs (AMD EPYC).", "Together these used 87 vCPU-minutes."]}}